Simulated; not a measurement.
{"formula": "DyFe4Al8", "space_group": "I4/mmm", "property": "surface energy and work function", "of": {"face": "(1 0 1)", "terminations": ["Al, with Al at 0.28 Å and Fe2Al2 at 0.96 Å beneath it as cut", "DyFe2Al2, with Al at 1.20 Å beneath it as cut"]}, "method": {"name": "r²SCAN on a slab", "program": "our DFT code", "known_error": "In our r²SCAN tests on four faces of Fe and Ni, work functions were 0.25 to 1.0 eV too low, and Fe's mean surface energy matched measurement; other magnets' are untested."}, "notes": ["The slab was started in the crystal's magnetic order, and no other was tried at the face.", "The surface stress is rough: in our test on one face of a metal, it went from 0.8 to 1.9 N/m with the mesh and the thickness.", "The moments are sizes, for each element's outermost atoms, however deep those lie. Each is within a sphere whose radius is about 0.4 of its atom's shortest bond, so a change in that bond at the face changes the value by that alone.", "The cut breaks 22.9 Al–Al (2.70 to 3.17 Å), 18.3 Fe–Al (2.52 to 2.63 Å), 11.4 Dy–Al (2.97 to 3.16 Å), 4.6 Dy–Fe (3.32 Å) and 4.6 Fe–Fe (2.50 Å) bonds per nm², for the two new faces together.", "The slab's two sides differ, so its energy and stress are their means, and any pair of numbers is in the order of the terminations.", "The slab is bare and stoichiometric. A learned potential (PET-OMat) chose its cut and starting positions, from which r²SCAN relaxed it, with its middle held. A reconstruction may have been missed, and no other thickness was tried.", "The remaining notes are on the crystal's structure and ground state.", "Dy is calculated as trivalent, with its 4f electrons held in the core, so their moment and levels are left out. Its PAW file is pslibrary's, regenerated with an added f projector that was set by agreement with VASP.", "r²SCAN can give a metal moments that are too large, or that the real one lacks, and can choose the wrong order."], "values": {"mean_surface_energy_J_per_m2": 1.86, "work_function_eV": [4.23, 3.89], "mean_tensile_surface_stress_averaged_over_directions_N_per_m": 0.6, "outer_atoms_move_out_from_slab_middle_A": [{"Al": -0.11}, {"Fe": -0.03, "Dy": 0.01, "Al": -0.01}], "moment_within_spheres_of_topmost_atoms_μB": [{"Fe": 2.28}, {"Fe": 2.73}], "their_moment_within_spheres_in_the_crystal_μB": [{"Fe": 2.0}, {"Fe": 2.0}]}, "structure": {"cell": {"a": 8.713, "c": 4.992}, "sites": [["Dy", "2a", 0, 0, 0], ["Fe", "8f", 0.25, 0.25, 0.25], ["Al", "8i", 0.3415, 0, 0], ["Al", "8j", 0.278, 0.5, 0]], "relaxed_in": "r²SCAN", "starting_structure": "a calculated one from the Materials Project", "slab": {"atoms": 39, "thickness_A": 13.0, "surface_cell": {"a": 6.65, "b": 6.65, "gamma": 81.9}}}, "ground_state": {"method": "r²SCAN", "program": "our DFT code", "energy_above_hull_meV_per_atom": 0, "magnetic_order_without_4f_moments": "ferromagnetic"}, "notes_on_the_results": {"notes": ["Another cut of this face gives 1.84 J/m², as the mean of its two sides."]}, "run_times": {"this_property": ["The learned potential PET-OMat, first guess at the structure, which DFT may not use (13 atoms): 12 s on 4 vCPUs (AMD EPYC).", "The learned potential PET-OMat, screening and relaxations of candidate slabs, 3 runs (at most 96 atoms): from 61 s (1 face) to 3.0 min (12 faces) on 16 vCPUs (AMD EPYC), summing to 5.2 min.", "Our DFT code, r²SCAN relaxation in a fixed cell, 6 runs (spin-polarised, cell with vacuum): from 66 s (26 atoms, 64 k-points, 4 steps) to 3.3 min (39 atoms, 36 k-points, 6 steps) on 16 vCPUs (AMD EPYC), summing to 11 min.", "Our DFT code, r²SCAN single point, 10 runs (spin-polarised): from 24 s (13 atoms, 11×11×11 k-mesh) to 3.8 min (39 atoms, 81 k-points, cell with vacuum) on 16 vCPUs (AMD EPYC), summing to 17 min.", "Together these used 8.8 vCPU-hours.", "These runs were for 6 cuts of its faces together."]}}